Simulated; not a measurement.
{"formula": "C4H8Cl2GeO2", "space_group": "C2/c", "property": "spin–orbit splittings at the band edges", "method": {"name": "r²SCAN with spin–orbit coupling", "program": "dft", "known_error": "In our tests on 11 semiconductors with no atom heavier than tellurium, r²SCAN's split-off energies were typically 5% under the measured ones (in Carrier and Wei, arXiv:cond-mat/0403409), while its gaps are usually too narrow, and its spin splittings have had only one test against measurement (Sakano et al., arXiv:1205.3005)."}, "notes": ["The bands, and so the gap, were made self-consistent with spin–orbit coupling, with no atom moved.", "The crystal has an inversion, which with time reversal keeps every level twofold, so no band's spins are split.", "Coordinates of k are in the reciprocal axes of the conventional cell.", "The remaining notes are on the crystal's structure and ground state.", "The gap in r²SCAN+rVV10 is typically 20 to 30% too narrow, by our tests."], "values": {"r²SCAN_gap_without_the_coupling_eV": 4.42, "r²SCAN_gap_with_the_coupling_eV": 4.41, "valence_top_at": "near k = (0.02, 0.98, 0.44)", "conduction_bottom_at": "near k = (0.47, 0, 0.15)", "valence_spin_splitting_meV": 0, "valence_spin_splitting_coefficient_α_eV_Å": 0, "conduction_spin_splitting_meV": 0, "conduction_spin_splitting_coefficient_α_eV_Å": 0}, "structure": {"cell": {"a": 7.521, "b": 11.63, "c": 8.576, "beta": 96.42}, "sites": [["Ge", "4e", 0, 0.0234, 0.25], ["H", "8f", 0.1211, 0.3599, 0.9066], ["H", "8f", 0.1205, 0.4313, 0.4075], ["H", "8f", 0.1636, 0.2899, 0.7294], ["H", "8f", 0.1636, 0.3603, 0.2314], ["C", "8f", 0.0984, 0.3631, 0.7784], ["C", "8f", 0.0984, 0.434, 0.2791], ["O", "8f", 0.1817, 0.4645, 0.7239], ["Cl", "8f", 0.0173, 0.1592, 0.4465]], "relaxed_in": "r²SCAN+rVV10", "starting_structure": "a measured one from the Crystallography Open Database"}, "ground_state": {"method": "r²SCAN+rVV10", "program": "dft", "energy_above_hull_meV_per_atom": 179, "magnetic_order": "none"}, "notes_on_the_results": {"notes": ["Without the coupling, neither edge is a threefold level that lies clear of the other bands, so no split-off energy is given."]}, "run_times": {"this_property": ["r²SCAN single point (34 atoms, 24 k-points): 12 s on 4 vCPUs (AMD EPYC).", "r²SCAN single point (34 atoms, 135 k-points): 14 s on 16 vCPUs (AMD EPYC).", "r²SCAN single point with band energies, 4 runs (34 atoms, 24 k-points): from 8 s (bands at 49 k-points) to 15 s (bands at 78 k-points) on 16 vCPUs (AMD EPYC), summing to 41 s.", "r²SCAN+SOC single point with band energies (34 atoms, 24 k-points, with a search for the band edges over many further k-points): 16 s on 16 vCPUs (AMD EPYC).", "Together these used 20 vCPU-minutes."]}}